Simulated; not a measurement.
{"formula": "Fe2Sn", "space_group": "Pnma", "property": "band gap", "method": {"name": "HSE06, without phonons or spin–orbit coupling", "program": "dft", "known_error": "In our tests HSE06 closed several narrow gaps, of up to 0.3 eV, and an optical one of 0.75 eV. A zero can also be false where the real crystal has a lower symmetry."}, "notes": ["The remaining notes are on the crystal's structure and ground state.", "r²SCAN puts the magnetic metals Cr, Fe and Co too low in energy beside many of their compounds, so one that has been made can seem unstable, most of all where that element is among its competing phases. r²SCAN puts grey tin, the reference for Sn, about 0.1 eV per atom too far below white tin, the metal (against the real difference in Mehl et al., arXiv:2010.07168). So a metal's formation energy can be about 0.1 eV too high for each Sn atom, as our fit to measured intermetallics also finds, with a wide scatter. That changes its energy above the hull only where elemental Sn is a competing phase.", "r²SCAN can give a metal moments that are too large, or that the real one lacks, and can choose the wrong order."], "caution": "The crystal's structure or ground state is in some doubt; see the notes after the results.", "values": {"band_gap_eV": 0.0}, "structure": {"cell": {"a": 5.226, "b": 4.271, "c": 8.068}, "sites": [["Fe", "4c", 0.1662, 0.25, 0.2148], ["Fe", "4c", 0.127, 0.25, 0.5271], ["Sn", "4c", 0.1352, 0.25, 0.8714]], "relaxed_in": "r²SCAN", "starting_structure": "a guess, made by putting other elements into a known structure and scaling its cell"}, "ground_state": {"method": "r²SCAN", "program": "dft", "energy_above_hull_meV_per_atom": 196, "band_gap_eV": 0.0, "band_gap_with_spin_orbit_eV": 0.0, "magnetic_order": "ferromagnetic"}, "notes_on_the_results": {"notes": ["Neither spin has a gap at the Fermi level in HSE06.", "The remaining notes are on the crystal's structure and ground state.", "The crystal's relaxation moved far from the starting structure.", "Another structure of this formula, one from the Materials Project in space group Cmcm, lies 21 meV per atom below the crystal."]}, "run_times": {"this_property": ["HSE06 single point with band energies (12 atoms, 108 k-points, bands at 12 k-points, spin-polarised): 13 min on 16 vCPUs (AMD EPYC).", "HSE06 single point (12 atoms, 108 k-points, spin-polarised): 5.8 min on 16 vCPUs (AMD EPYC).", "Together these used 5.1 vCPU-hours."]}}